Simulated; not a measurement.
{"series": "the O vacancy in a stack of Si₂N₂O on Si(001), by its depth at interface 2, Si(001) under Si₂N₂O", "what_changes": "its depth, and with it the local bonds and strain, and the potential of any built-in field, which in a glass is an accident of this small cell", "about": "These values are gathered from the members' own records, and the series may have further members that aren't given here. A pair of members is compared in the methods that have both. The methods disagree on it if two put it in opposite orders, each by more than any stated margin, and it's otherwise too close to tell if one is within that margin. Signs are counted likewise. A percentage is null where the mean size is within the margin. Agreement between methods doesn't show that they're right.", "quantities": [{"quantity": "the level +2/+1, in eV over the valence edge of Si", "methods_and_checks": ["Plane-wave PAW DFT, with waves that fade out about a cutoff of 510 eV and end at 561, the one k-point (¼, ¼, ¼) and 0.01 eV of Gaussian smearing. The meta-GGA r²SCAN and the screened hybrid HSE06 each relaxed all the atoms, at a fixed lattice. Each cell is a periodic stack of 200 to 350 atoms or so, and a charge's images are corrected for in a model of layered dielectrics. Each charge has the lowest form that a search found near that site with the charge kept at the defect. Where a level lies outside the stack's gap, one of its charges is only metastable, and may lie several eV over a form that gives its carrier to the bands. A layer's band edges are calculated apart, in the same functional on a k-mesh, and lined up by the potential at its inner atoms. They are the bulk material's, and lack a thin layer's confinement, though a monolayer's are those of the lone sheet. A crystal's have r²SCAN's shift from spin–orbit coupling, which nothing else has, and a glass's lie in the tails of its bands. Against 10 measured levels of dangling bonds at Si and SiC under SiO₂, HSE06 was 0.58 eV off on average (28% of the gap). That failed our check, as it did no better between like cases than predicting no change. On Si its +1/0 levels were on average 0.31 eV too low (28%), and its 0/−1 levels 0.13 eV too high (12%). On SiC those of a C adatom over a second-layer C, which may not be the measured centre, were 2.01 eV too high (62%). Against 46 measured levels of main-group defects in bulk crystals, placed in the middle of such stacks' channels, HSE06 gave a value for 43, and was 0.13 eV off on average (7% of the gap). That missed our marks, but beat predicting no change between like cases. Against 24 measured levels of transition metals placed likewise, HSE06 was 0.18 eV off on average (13% of the gap). That passed our check. Against 9 measured levels in insulators, which are less surely assigned, HSE06 gave a value for 7, and was 0.54 eV off on average (8% of the insulator's calculated gap), mostly too low. That missed our marks, but beat predicting no change between like cases. Against 36 measured valence offsets at insulators, HSE06 was 0.73 eV off on average (36% of their size), mostly too low. That missed our marks, but beat predicting no change between like cases. HSE06's isotropic hyperfine couplings were a median of 22% from 9 measured ones. That missed our marks, but beat predicting no change between like cases."], "members": [{"member": "2.8 Å into the amorphous Si₂N₂O from interface 2, Si(001) under Si₂N₂O (at O241, which was bonded to two Si)", "note": "In HSE06 these two charges are never the lowest together.", "HSE06": 0.7, "HISS": 0.73, "TASK": 0.54, "r²SCAN": 0.39}, {"member": "2.3 Å into the amorphous Si₂N₂O from interface 2, Si(001) under Si₂N₂O (at O234, which was bonded to two Si)", "note": "In HSE06 these two charges are never the lowest together. In HSE06 these atoms have left their sites in the clean stack, by up to 1.6 Å: in charge +2 and +1, O242. The energies and levels of such a charge include that rearrangement. In HSE06's charge +2 and +1 the stack has rebonded well beyond the defect, and an atom over 5 Å away has moved by over 1 Å. Its energy and levels include that rearrangement.", "HSE06": -0.01, "HISS": 0.08, "TASK": -0.19, "r²SCAN": -0.27}, {"member": "1.8 Å into the amorphous Si₂N₂O from interface 2, Si(001) under Si₂N₂O (at O242, which was bonded to two Si)", "note": "In HSE06's charge +1 and 0 a neighbouring H has moved into the vacant site and left its own, which makes another defect. So a level between such a charge and another joins two different defects. In HSE06's charge +1 the defect's rebonding has left Si8 short of a bond, about 4 Å away and 1.0 Å into the Si from interface 2, Si(001) under Si₂N₂O. In charge +1 an unpaired electron is centred there. A carrier on such an atom counts as staying at the defect, but the place given and the model of the images don't follow it there. In HSE06's charge +1 and 0 one of the stack's own H atoms has left its bond (Si8–H120), which makes another defect. Its energy and levels include that reaction.", "HSE06": -0.76, "HISS": -0.62, "TASK": -1.25, "r²SCAN": -1.15}], "agreement": {"margin": 0.05, "HISS against HSE06": {"on_each_member's_sign": {"agree": 2, "disagree": 0, "too_close_to_tell": 1}, "on_each_pair's_order": {"agree": 3, "disagree": 0}, "mean_difference": 0.0867, "mean_absolute_difference_as_percent_of_the_mean_size": 17.7, "mean_absolute_difference_in_changes_between_members_as_percent_of_their_mean_size": 7.5}, "TASK against HSE06": {"on_each_member's_sign": {"agree": 2, "disagree": 0, "too_close_to_tell": 1}, "on_each_pair's_order": {"agree": 3, "disagree": 0}, "mean_difference": -0.277, "mean_absolute_difference_as_percent_of_the_mean_size": 56.5, "mean_absolute_difference_in_changes_between_members_as_percent_of_their_mean_size": 22.6}, "r²SCAN against HSE06": {"on_each_member's_sign": {"agree": 2, "disagree": 0, "too_close_to_tell": 1}, "on_each_pair's_order": {"agree": 3, "disagree": 0}, "mean_difference": -0.32, "mean_absolute_difference_as_percent_of_the_mean_size": 65.3, "mean_absolute_difference_in_changes_between_members_as_percent_of_their_mean_size": 8.9}}}, {"quantity": "the level +2/0, in eV over the valence edge of Si", "methods_and_checks": ["Plane-wave PAW DFT, with waves that fade out about a cutoff of 510 eV and end at 561, the one k-point (¼, ¼, ¼) and 0.01 eV of Gaussian smearing. The meta-GGA r²SCAN and the screened hybrid HSE06 each relaxed all the atoms, at a fixed lattice. Each cell is a periodic stack of 200 to 350 atoms or so, and a charge's images are corrected for in a model of layered dielectrics. Each charge has the lowest form that a search found near that site with the charge kept at the defect. Where a level lies outside the stack's gap, one of its charges is only metastable, and may lie several eV over a form that gives its carrier to the bands. A layer's band edges are calculated apart, in the same functional on a k-mesh, and lined up by the potential at its inner atoms. They are the bulk material's, and lack a thin layer's confinement, though a monolayer's are those of the lone sheet. A crystal's have r²SCAN's shift from spin–orbit coupling, which nothing else has, and a glass's lie in the tails of its bands. Against 10 measured levels of dangling bonds at Si and SiC under SiO₂, HSE06 was 0.58 eV off on average (28% of the gap). That failed our check, as it did no better between like cases than predicting no change. On Si its +1/0 levels were on average 0.31 eV too low (28%), and its 0/−1 levels 0.13 eV too high (12%). On SiC those of a C adatom over a second-layer C, which may not be the measured centre, were 2.01 eV too high (62%). Against 46 measured levels of main-group defects in bulk crystals, placed in the middle of such stacks' channels, HSE06 gave a value for 43, and was 0.13 eV off on average (7% of the gap). That missed our marks, but beat predicting no change between like cases. Against 24 measured levels of transition metals placed likewise, HSE06 was 0.18 eV off on average (13% of the gap). That passed our check. Against 9 measured levels in insulators, which are less surely assigned, HSE06 gave a value for 7, and was 0.54 eV off on average (8% of the insulator's calculated gap), mostly too low. That missed our marks, but beat predicting no change between like cases. Against 36 measured valence offsets at insulators, HSE06 was 0.73 eV off on average (36% of their size), mostly too low. That missed our marks, but beat predicting no change between like cases. HSE06's isotropic hyperfine couplings were a median of 22% from 9 measured ones. That missed our marks, but beat predicting no change between like cases."], "members": [{"member": "2.8 Å into the amorphous Si₂N₂O from interface 2, Si(001) under Si₂N₂O (at O241, which was bonded to two Si)", "HSE06": 0.32, "HISS": 0.48, "TASK": -0.02, "r²SCAN": -0.01}, {"member": "2.3 Å into the amorphous Si₂N₂O from interface 2, Si(001) under Si₂N₂O (at O234, which was bonded to two Si)", "note": "In HSE06 these atoms have left their sites in the clean stack, by up to 1.6 Å: in charge +2 and +1, O242. The energies and levels of such a charge include that rearrangement. In HSE06's charge +2 and +1 the stack has rebonded well beyond the defect, and an atom over 5 Å away has moved by over 1 Å. Its energy and levels include that rearrangement.", "HSE06": -0.5, "HISS": -0.41, "TASK": -0.83, "r²SCAN": -0.77}], "agreement": {"margin": 0.05, "HISS against HSE06": {"on_each_member's_sign": {"agree": 2, "disagree": 0}, "on_each_pair's_order": {"agree": 1, "disagree": 0}, "mean_difference": 0.125, "mean_absolute_difference_as_percent_of_the_mean_size": 30.5, "mean_absolute_difference_in_changes_between_members_as_percent_of_their_mean_size": 8.5}, "TASK against HSE06": {"on_each_member's_sign": {"agree": 1, "disagree": 0, "too_close_to_tell": 1}, "on_each_pair's_order": {"agree": 1, "disagree": 0}, "mean_difference": -0.335, "mean_absolute_difference_as_percent_of_the_mean_size": 81.7, "mean_absolute_difference_in_changes_between_members_as_percent_of_their_mean_size": 1.2}, "r²SCAN against HSE06": {"on_each_member's_sign": {"agree": 1, "disagree": 0, "too_close_to_tell": 1}, "on_each_pair's_order": {"agree": 1, "disagree": 0}, "mean_difference": -0.3, "mean_absolute_difference_as_percent_of_the_mean_size": 73.2, "mean_absolute_difference_in_changes_between_members_as_percent_of_their_mean_size": 7.3}}}, {"quantity": "the level +1/0, in eV over the valence edge of Si", "methods_and_checks": ["Plane-wave PAW DFT, with waves that fade out about a cutoff of 510 eV and end at 561, the one k-point (¼, ¼, ¼) and 0.01 eV of Gaussian smearing. The meta-GGA r²SCAN and the screened hybrid HSE06 each relaxed all the atoms, at a fixed lattice. Each cell is a periodic stack of 200 to 350 atoms or so, and a charge's images are corrected for in a model of layered dielectrics. Each charge has the lowest form that a search found near that site with the charge kept at the defect. Where a level lies outside the stack's gap, one of its charges is only metastable, and may lie several eV over a form that gives its carrier to the bands. A layer's band edges are calculated apart, in the same functional on a k-mesh, and lined up by the potential at its inner atoms. They are the bulk material's, and lack a thin layer's confinement, though a monolayer's are those of the lone sheet. A crystal's have r²SCAN's shift from spin–orbit coupling, which nothing else has, and a glass's lie in the tails of its bands. Against 10 measured levels of dangling bonds at Si and SiC under SiO₂, HSE06 was 0.58 eV off on average (28% of the gap). That failed our check, as it did no better between like cases than predicting no change. On Si its +1/0 levels were on average 0.31 eV too low (28%), and its 0/−1 levels 0.13 eV too high (12%). On SiC those of a C adatom over a second-layer C, which may not be the measured centre, were 2.01 eV too high (62%). Against 46 measured levels of main-group defects in bulk crystals, placed in the middle of such stacks' channels, HSE06 gave a value for 43, and was 0.13 eV off on average (7% of the gap). That missed our marks, but beat predicting no change between like cases. Against 24 measured levels of transition metals placed likewise, HSE06 was 0.18 eV off on average (13% of the gap). That passed our check. Against 9 measured levels in insulators, which are less surely assigned, HSE06 gave a value for 7, and was 0.54 eV off on average (8% of the insulator's calculated gap), mostly too low. That missed our marks, but beat predicting no change between like cases. Against 36 measured valence offsets at insulators, HSE06 was 0.73 eV off on average (36% of their size), mostly too low. That missed our marks, but beat predicting no change between like cases. HSE06's isotropic hyperfine couplings were a median of 22% from 9 measured ones. That missed our marks, but beat predicting no change between like cases."], "members": [{"member": "2.8 Å into the amorphous Si₂N₂O from interface 2, Si(001) under Si₂N₂O (at O241, which was bonded to two Si)", "note": "In HSE06 these two charges are never the lowest together.", "HSE06": -0.06, "HISS": 0.23, "TASK": -0.57, "r²SCAN": -0.42}, {"member": "2.3 Å into the amorphous Si₂N₂O from interface 2, Si(001) under Si₂N₂O (at O234, which was bonded to two Si)", "note": "In HSE06 these two charges are never the lowest together. In HSE06 these atoms have left their sites in the clean stack, by up to 1.6 Å: in charge +2 and +1, O242. The energies and levels of such a charge include that rearrangement. In HSE06's charge +2 and +1 the stack has rebonded well beyond the defect, and an atom over 5 Å away has moved by over 1 Å. Its energy and levels include that rearrangement.", "HSE06": -0.99, "HISS": -0.89, "TASK": -1.47, "r²SCAN": -1.27}, {"member": "1.8 Å into the amorphous Si₂N₂O from interface 2, Si(001) under Si₂N₂O (at O242, which was bonded to two Si)", "note": "In HSE06's charge +1 and 0 a neighbouring H has moved into the vacant site and left its own, which makes another defect. So a level between such a charge and another joins two different defects. In HSE06's charge +1 the defect's rebonding has left Si8 short of a bond, about 4 Å away and 1.0 Å into the Si from interface 2, Si(001) under Si₂N₂O. In charge +1 an unpaired electron is centred there. A carrier on such an atom counts as staying at the defect, but the place given and the model of the images don't follow it there. In HSE06's charge +1 and 0 one of the stack's own H atoms has left its bond (Si8–H120), which makes another defect. Its energy and levels include that reaction.", "HSE06": 0.65, "HISS": 0.95, "TASK": 0.51, "r²SCAN": 0.41}], "agreement": {"margin": 0.05, "HISS against HSE06": {"on_each_member's_sign": {"agree": 2, "disagree": 1}, "on_each_pair's_order": {"agree": 3, "disagree": 0}, "mean_difference": 0.23, "mean_absolute_difference_as_percent_of_the_mean_size": 40.6, "mean_absolute_difference_in_changes_between_members_as_percent_of_their_mean_size": 12.2}, "TASK against HSE06": {"on_each_member's_sign": {"agree": 3, "disagree": 0}, "on_each_pair's_order": {"agree": 3, "disagree": 0}, "mean_difference": -0.377, "mean_absolute_difference_as_percent_of_the_mean_size": 66.5, "mean_absolute_difference_in_changes_between_members_as_percent_of_their_mean_size": 22.6}, "r²SCAN against HSE06": {"on_each_member's_sign": {"agree": 3, "disagree": 0}, "on_each_pair's_order": {"agree": 3, "disagree": 0}, "mean_difference": -0.293, "mean_absolute_difference_as_percent_of_the_mean_size": 51.8, "mean_absolute_difference_in_changes_between_members_as_percent_of_their_mean_size": 7.3}}}, {"quantity": "the formation energy of charge +2, in eV, with atoms exchanged with their elements and the Fermi level at the valence edge of Si", "methods_and_checks": ["Plane-wave PAW DFT, with waves that fade out about a cutoff of 510 eV and end at 561, the one k-point (¼, ¼, ¼) and 0.01 eV of Gaussian smearing. The meta-GGA r²SCAN and the screened hybrid HSE06 each relaxed all the atoms, at a fixed lattice. Each cell is a periodic stack of 200 to 350 atoms or so, and a charge's images are corrected for in a model of layered dielectrics. Each charge has the lowest form that a search found near that site with the charge kept at the defect. Where a level lies outside the stack's gap, one of its charges is only metastable, and may lie several eV over a form that gives its carrier to the bands. A layer's band edges are calculated apart, in the same functional on a k-mesh, and lined up by the potential at its inner atoms. They are the bulk material's, and lack a thin layer's confinement, though a monolayer's are those of the lone sheet. A crystal's have r²SCAN's shift from spin–orbit coupling, which nothing else has, and a glass's lie in the tails of its bands. Against 10 measured levels of dangling bonds at Si and SiC under SiO₂, HSE06 was 0.58 eV off on average (28% of the gap). That failed our check, as it did no better between like cases than predicting no change. On Si its +1/0 levels were on average 0.31 eV too low (28%), and its 0/−1 levels 0.13 eV too high (12%). On SiC those of a C adatom over a second-layer C, which may not be the measured centre, were 2.01 eV too high (62%). Against 46 measured levels of main-group defects in bulk crystals, placed in the middle of such stacks' channels, HSE06 gave a value for 43, and was 0.13 eV off on average (7% of the gap). That missed our marks, but beat predicting no change between like cases. Against 24 measured levels of transition metals placed likewise, HSE06 was 0.18 eV off on average (13% of the gap). That passed our check. Against 9 measured levels in insulators, which are less surely assigned, HSE06 gave a value for 7, and was 0.54 eV off on average (8% of the insulator's calculated gap), mostly too low. That missed our marks, but beat predicting no change between like cases. Against 36 measured valence offsets at insulators, HSE06 was 0.73 eV off on average (36% of their size), mostly too low. That missed our marks, but beat predicting no change between like cases. HSE06's isotropic hyperfine couplings were a median of 22% from 9 measured ones. That missed our marks, but beat predicting no change between like cases."], "members": [{"member": "2.8 Å into the amorphous Si₂N₂O from interface 2, Si(001) under Si₂N₂O (at O241, which was bonded to two Si)", "HSE06": 5.03, "HISS": 5.18, "r²SCAN": 5.85}, {"member": "2.3 Å into the amorphous Si₂N₂O from interface 2, Si(001) under Si₂N₂O (at O234, which was bonded to two Si)", "note": "In HSE06 these atoms have left their sites in the clean stack, by up to 1.6 Å: in charge +2 and +1, O242. The energies and levels of such a charge include that rearrangement. In HSE06's charge +2 and +1 the stack has rebonded well beyond the defect, and an atom over 5 Å away has moved by over 1 Å. Its energy and levels include that rearrangement.", "HSE06": 6.24, "HISS": 6.46, "r²SCAN": 6.99}, {"member": "1.8 Å into the amorphous Si₂N₂O from interface 2, Si(001) under Si₂N₂O (at O242, which was bonded to two Si)", "note": "In HSE06's charge +1 and 0 a neighbouring H has moved into the vacant site and left its own, which makes another defect. So a level between such a charge and another joins two different defects. In HSE06's charge +1 the defect's rebonding has left Si8 short of a bond, about 4 Å away and 1.0 Å into the Si from interface 2, Si(001) under Si₂N₂O. In charge +1 an unpaired electron is centred there. A carrier on such an atom counts as staying at the defect, but the place given and the model of the images don't follow it there. In HSE06's charge +1 and 0 one of the stack's own H atoms has left its bond (Si8–H120), which makes another defect. Its energy and levels include that reaction.", "HSE06": 4.95, "HISS": 5.01, "r²SCAN": 5.74}], "agreement": {"margin": 0.05, "all methods": {"on_each_member's_sign": {"agree": 3, "disagree": 0}, "on_each_pair's_order": {"agree": 3, "disagree": 0}}, "HISS against HSE06": {"on_each_member's_sign": {"agree": 3, "disagree": 0}, "on_each_pair's_order": {"agree": 3, "disagree": 0}, "mean_difference": 0.143, "mean_absolute_difference_as_percent_of_the_mean_size": 2.7, "mean_absolute_difference_in_changes_between_members_as_percent_of_their_mean_size": 12.4}, "r²SCAN against HSE06": {"on_each_member's_sign": {"agree": 3, "disagree": 0}, "on_each_pair's_order": {"agree": 3, "disagree": 0}, "mean_difference": 0.787, "mean_absolute_difference_as_percent_of_the_mean_size": 14.5, "mean_absolute_difference_in_changes_between_members_as_percent_of_their_mean_size": 5.4}}}, {"quantity": "the formation energy of charge +1, in eV, with atoms exchanged with their elements and the Fermi level at the valence edge of Si", "methods_and_checks": ["Plane-wave PAW DFT, with waves that fade out about a cutoff of 510 eV and end at 561, the one k-point (¼, ¼, ¼) and 0.01 eV of Gaussian smearing. The meta-GGA r²SCAN and the screened hybrid HSE06 each relaxed all the atoms, at a fixed lattice. Each cell is a periodic stack of 200 to 350 atoms or so, and a charge's images are corrected for in a model of layered dielectrics. Each charge has the lowest form that a search found near that site with the charge kept at the defect. Where a level lies outside the stack's gap, one of its charges is only metastable, and may lie several eV over a form that gives its carrier to the bands. A layer's band edges are calculated apart, in the same functional on a k-mesh, and lined up by the potential at its inner atoms. They are the bulk material's, and lack a thin layer's confinement, though a monolayer's are those of the lone sheet. A crystal's have r²SCAN's shift from spin–orbit coupling, which nothing else has, and a glass's lie in the tails of its bands. Against 10 measured levels of dangling bonds at Si and SiC under SiO₂, HSE06 was 0.58 eV off on average (28% of the gap). That failed our check, as it did no better between like cases than predicting no change. On Si its +1/0 levels were on average 0.31 eV too low (28%), and its 0/−1 levels 0.13 eV too high (12%). On SiC those of a C adatom over a second-layer C, which may not be the measured centre, were 2.01 eV too high (62%). Against 46 measured levels of main-group defects in bulk crystals, placed in the middle of such stacks' channels, HSE06 gave a value for 43, and was 0.13 eV off on average (7% of the gap). That missed our marks, but beat predicting no change between like cases. Against 24 measured levels of transition metals placed likewise, HSE06 was 0.18 eV off on average (13% of the gap). That passed our check. Against 9 measured levels in insulators, which are less surely assigned, HSE06 gave a value for 7, and was 0.54 eV off on average (8% of the insulator's calculated gap), mostly too low. That missed our marks, but beat predicting no change between like cases. Against 36 measured valence offsets at insulators, HSE06 was 0.73 eV off on average (36% of their size), mostly too low. That missed our marks, but beat predicting no change between like cases. HSE06's isotropic hyperfine couplings were a median of 22% from 9 measured ones. That missed our marks, but beat predicting no change between like cases."], "members": [{"member": "2.8 Å into the amorphous Si₂N₂O from interface 2, Si(001) under Si₂N₂O (at O241, which was bonded to two Si)", "HSE06": 5.73, "HISS": 5.91, "r²SCAN": 6.24}, {"member": "2.3 Å into the amorphous Si₂N₂O from interface 2, Si(001) under Si₂N₂O (at O234, which was bonded to two Si)", "note": "In HSE06 these atoms have left their sites in the clean stack, by up to 1.6 Å: in charge +2 and +1, O242. The energies and levels of such a charge include that rearrangement. In HSE06's charge +2 and +1 the stack has rebonded well beyond the defect, and an atom over 5 Å away has moved by over 1 Å. Its energy and levels include that rearrangement.", "HSE06": 6.24, "HISS": 6.54, "r²SCAN": 6.71}, {"member": "1.8 Å into the amorphous Si₂N₂O from interface 2, Si(001) under Si₂N₂O (at O242, which was bonded to two Si)", "note": "In HSE06's charge +1 and 0 a neighbouring H has moved into the vacant site and left its own, which makes another defect. So a level between such a charge and another joins two different defects. In HSE06's charge +1 the defect's rebonding has left Si8 short of a bond, about 4 Å away and 1.0 Å into the Si from interface 2, Si(001) under Si₂N₂O. In charge +1 an unpaired electron is centred there. A carrier on such an atom counts as staying at the defect, but the place given and the model of the images don't follow it there. In HSE06's charge +1 and 0 one of the stack's own H atoms has left its bond (Si8–H120), which makes another defect. Its energy and levels include that reaction.", "HSE06": 4.19, "HISS": 4.39, "r²SCAN": 4.59}], "agreement": {"margin": 0.05, "all methods": {"on_each_member's_sign": {"agree": 3, "disagree": 0}, "on_each_pair's_order": {"agree": 3, "disagree": 0}}, "HISS against HSE06": {"on_each_member's_sign": {"agree": 3, "disagree": 0}, "on_each_pair's_order": {"agree": 3, "disagree": 0}, "mean_difference": 0.227, "mean_absolute_difference_as_percent_of_the_mean_size": 4.2, "mean_absolute_difference_in_changes_between_members_as_percent_of_their_mean_size": 5.9}, "r²SCAN against HSE06": {"on_each_member's_sign": {"agree": 3, "disagree": 0}, "on_each_pair's_order": {"agree": 3, "disagree": 0}, "mean_difference": 0.46, "mean_absolute_difference_as_percent_of_the_mean_size": 8.5, "mean_absolute_difference_in_changes_between_members_as_percent_of_their_mean_size": 5.4}}}, {"quantity": "the formation energy of charge 0, in eV, with atoms exchanged with their elements", "methods_and_checks": ["Plane-wave PAW DFT, with waves that fade out about a cutoff of 510 eV and end at 561, the one k-point (¼, ¼, ¼) and 0.01 eV of Gaussian smearing. The meta-GGA r²SCAN and the screened hybrid HSE06 each relaxed all the atoms, at a fixed lattice. Each cell is a periodic stack of 200 to 350 atoms or so, and a charge's images are corrected for in a model of layered dielectrics. Each charge has the lowest form that a search found near that site with the charge kept at the defect. Where a level lies outside the stack's gap, one of its charges is only metastable, and may lie several eV over a form that gives its carrier to the bands. A layer's band edges are calculated apart, in the same functional on a k-mesh, and lined up by the potential at its inner atoms. They are the bulk material's, and lack a thin layer's confinement, though a monolayer's are those of the lone sheet. A crystal's have r²SCAN's shift from spin–orbit coupling, which nothing else has, and a glass's lie in the tails of its bands. Against 10 measured levels of dangling bonds at Si and SiC under SiO₂, HSE06 was 0.58 eV off on average (28% of the gap). That failed our check, as it did no better between like cases than predicting no change. On Si its +1/0 levels were on average 0.31 eV too low (28%), and its 0/−1 levels 0.13 eV too high (12%). On SiC those of a C adatom over a second-layer C, which may not be the measured centre, were 2.01 eV too high (62%). Against 46 measured levels of main-group defects in bulk crystals, placed in the middle of such stacks' channels, HSE06 gave a value for 43, and was 0.13 eV off on average (7% of the gap). That missed our marks, but beat predicting no change between like cases. Against 24 measured levels of transition metals placed likewise, HSE06 was 0.18 eV off on average (13% of the gap). That passed our check. Against 9 measured levels in insulators, which are less surely assigned, HSE06 gave a value for 7, and was 0.54 eV off on average (8% of the insulator's calculated gap), mostly too low. That missed our marks, but beat predicting no change between like cases. Against 36 measured valence offsets at insulators, HSE06 was 0.73 eV off on average (36% of their size), mostly too low. That missed our marks, but beat predicting no change between like cases. HSE06's isotropic hyperfine couplings were a median of 22% from 9 measured ones. That missed our marks, but beat predicting no change between like cases."], "members": [{"member": "2.8 Å into the amorphous Si₂N₂O from interface 2, Si(001) under Si₂N₂O (at O241, which was bonded to two Si)", "HSE06": 5.67, "HISS": 6.14, "r²SCAN": 5.82}, {"member": "2.3 Å into the amorphous Si₂N₂O from interface 2, Si(001) under Si₂N₂O (at O234, which was bonded to two Si)", "note": "In HSE06 these atoms have left their sites in the clean stack, by up to 1.6 Å: in charge +2 and +1, O242. The energies and levels of such a charge include that rearrangement. In HSE06's charge +2 and +1 the stack has rebonded well beyond the defect, and an atom over 5 Å away has moved by over 1 Å. Its energy and levels include that rearrangement.", "HSE06": 5.25, "HISS": 5.65, "r²SCAN": 5.45}, {"member": "1.8 Å into the amorphous Si₂N₂O from interface 2, Si(001) under Si₂N₂O (at O242, which was bonded to two Si)", "note": "In HSE06's charge +1 and 0 a neighbouring H has moved into the vacant site and left its own, which makes another defect. So a level between such a charge and another joins two different defects. In HSE06's charge +1 the defect's rebonding has left Si8 short of a bond, about 4 Å away and 1.0 Å into the Si from interface 2, Si(001) under Si₂N₂O. In charge +1 an unpaired electron is centred there. A carrier on such an atom counts as staying at the defect, but the place given and the model of the images don't follow it there. In HSE06's charge +1 and 0 one of the stack's own H atoms has left its bond (Si8–H120), which makes another defect. Its energy and levels include that reaction.", "HSE06": 4.84, "HISS": 5.34, "r²SCAN": 5.0}, {"member": "0.5 Å into the amorphous Si₂N₂O from interface 2, Si(001) under Si₂N₂O (at O238, which was bonded to two Si)", "HSE06": 3.78, "HISS": 4.13, "r²SCAN": 3.94}, {"member": "0.1 Å into the Si from interface 2, Si(001) under Si₂N₂O (at O240, which was bonded to two Si)", "HSE06": 5.2, "HISS": 5.6, "r²SCAN": 5.35}], "agreement": {"margin": 0.05, "all methods": {"on_each_member's_sign": {"agree": 5, "disagree": 0}, "on_each_pair's_order": {"agree": 9, "disagree": 0, "too_close_to_tell": 1}}, "HISS against HSE06": {"on_each_member's_sign": {"agree": 5, "disagree": 0}, "on_each_pair's_order": {"agree": 9, "disagree": 0, "too_close_to_tell": 1}, "mean_difference": 0.424, "mean_absolute_difference_as_percent_of_the_mean_size": 8.6, "mean_absolute_difference_in_changes_between_members_as_percent_of_their_mean_size": 8.8}, "r²SCAN against HSE06": {"on_each_member's_sign": {"agree": 5, "disagree": 0}, "on_each_pair's_order": {"agree": 9, "disagree": 0, "too_close_to_tell": 1}, "mean_difference": 0.164, "mean_absolute_difference_as_percent_of_the_mean_size": 3.3, "mean_absolute_difference_in_changes_between_members_as_percent_of_their_mean_size": 2.6}}}]}